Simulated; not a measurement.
{"formula": "FeV3O8", "space_group": "P-1", "property": "Bader charges", "method": {"name": "r²SCAN+U (U = 2.5 eV on Fe and 1 eV on V), with Bader's analysis of the density", "program": "our DFT code", "known_error": "In our tests on over 100 crystals, our DFT code's and VASP's mean charges of an element differed by 0.01 e in the median, and by about 0.3 e at most, in perchlorates, where our DFT code's match a calculation with all the electrons."}, "notes": ["Sites are numbered by element in the order of the structure's list, and are given only where an element's atoms differ by 0.05 e or more.", "A Bader charge is not an oxidation state: in a salt it's usually smaller, and in an alloy it also counts how the atoms share the space.", "Our own script averages the atoms' charges, and gives any maximum of the density on a bond between two like atoms of a non-metal or metalloid to those atoms.", "The remaining notes are on the crystal's structure and ground state.", "In our tests on oxides, the gap in r²SCAN with a U missed measured ones by 0.5 eV on average, and was about as often too wide as too narrow.", "r²SCAN+U can choose the wrong magnetic order, or give one to a crystal that really has none."], "values": {"mean_charges_e": {"Fe": 1.97, "V": 2.27, "O": -1.1}, "charges_of_unlike_sites_e": {"V1": 2.21, "V2": 2.35, "V3": 2.24, "O1": -1.22, "O2": -1.23, "O3": -1.0, "O4": -1.12, "O5": -0.96, "O6": -1.13, "O7": -1.08, "O8": -1.05}, "mean_basin_volumes_Å3": {"Fe": 7.6, "V": 7.0, "O": 13.5}}, "structure": {"cell": {"a": 6.271, "b": 7.445, "c": 7.462, "alpha": 60.14, "beta": 67.25, "gamma": 84.9}, "sites": [["Fe", "2i", 0.0911, 0.2969, 0.0067], ["V", "2i", 0.0892, 0.7913, 0.4923], ["V", "2i", 0.3069, 0.0603, 0.6674], ["V", "2i", 0.3056, 0.5563, 0.154], ["O", "2i", 0.0077, 0.052, 0.3039], ["O", "2i", 0.0066, 0.5549, 0.7954], ["O", "2i", 0.2175, 0.6868, 0.3252], ["O", "2i", 0.2339, 0.2789, 0.4222], ["O", "2i", 0.2374, 0.1837, 0.8116], ["O", "2i", 0.2441, 0.7926, 0.9093], ["O", "2i", 0.3956, 0.408, 0.9554], ["O", "2i", 0.3948, 0.8999, 0.4539]], "relaxed_in": "r²SCAN+U (U = 2.5 eV on Fe and 1 eV on V)", "starting_structure": "a calculated one from the Alexandria database"}, "ground_state": {"method": "r²SCAN+U", "program": "our DFT code", "energy_above_hull_meV_per_atom": 18, "magnetic_order": "antiferromagnetic"}, "run_times": {"this_property": ["Our DFT code, r²SCAN+U single point with Bader charges (48 atoms, 75 k-points, spin-polarised): 3.0 min on 16 vCPUs (AMD EPYC)."]}}